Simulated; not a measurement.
{"formula": "PaCo6Si4", "space_group": "P-6m2", "property": "relaxed structure and formation energy", "method": {"name": "r²SCAN", "program": "dft", "known_error": "On compounds of Pa to Cm in our tests, with or without rVV10, it missed over 50 measured formation enthalpies by 0.07 to 0.08 eV per atom and 147 volumes by 2.2% on average. Its competing phases and elements may have used any of our builds. Put on one zero, their energies agreed within 0.13 meV per atom in nine of ten, but about one magnetic run in fifty ended in another state."}, "notes": ["A learned potential took the relaxation's first steps, and DFT finished it. No distortion of lower symmetry was looked for, except any that an order of spins or orbitals brings, so the crystal may be unstable against one.", "The values with spin–orbit coupling rest on a further run, with no atom moved and the spins started along c. All the others leave it out. With Pa to Cm we haven't tested the coupling's effect on the formation energy against measurement, and it can differ much between functionals and between programs.", "The hull is built from a list of measured and predicted phases of these elements, in the same method. Most of those were relaxed by a learned potential and then loosely by DFT, which in a few left the potential's cell as it was.", "In our tests the cohesive energies of 22 transition metals missed by 0.4 eV per atom on average, and a compound carries its elements' errors in proportion.", "In our tests the cohesive energies of Th to Cm missed by up to 1 eV per atom.", "The states at the Fermi level are averaged over about 0.1 eV.", "A label such as Co1 counts that element's sites, in the structure's order.", "Our list of phases has no other structure of this formula, so none was compared.", "Few compounds of Pa have been made, so a missing competing phase is likelier than usual.", "r²SCAN puts the magnetic metals Cr, Fe and Co too low in energy beside many of their compounds, so one that has been made can seem unstable, most of all where that element is among its competing phases. In our tests, the formation energies of CoSb, Co₂P, Zr₂Co, HfCo₂, FeGe, FeSi and Cr₃Si lay about 0.1 to 0.2 eV per atom above measured ones, but those of Pt's alloys with Cr or Fe (CrPt₃, FePt, FePt₃ and Fe₃Pt) lay about as far below.", "Protactinium has no stable isotope, so this crystal is radioactive.", "DFT can miss strong correlation in the 5f bands of protactinium, so the real states at the Fermi level may be quite different.", "r²SCAN can give a metal moments that are too large, or that the real one lacks, and can choose the wrong order."], "caution": "Some of these results are doubtful; see the notes after them.", "structure": {"cell": {"a": 6.52, "c": 3.633}, "sites": [["Pa", "1a", 0, 0, 0], ["Co", "3j", 0.5335, 0.4665, 0], ["Co", "3k", 0.2021, 0.7979, 0.5], ["Si", "1c", "1/3", "2/3", 0], ["Si", "3k", 0.7981, 0.2019, 0.5]], "relaxed_in": "r²SCAN", "before_relaxation": {"source": "a calculated one from the Alexandria database", "space_group": "P-6m2", "cell": {"a": 6.586, "c": 3.632}, "sites": [["Pa", "1a", 0, 0, 0], ["Co", "3j", 0.5332, 0.4668, 0], ["Co", "3k", 0.2014, 0.7986, 0.5], ["Si", "1c", "1/3", "2/3", 0], ["Si", "3k", 0.7981, 0.2019, 0.5]]}}, "values": {"formation_energy_eV_per_atom": -0.518, "energy_above_hull_meV_per_atom": 0, "cohesive_energy_eV_per_atom": 5.37, "band_gap_eV": 0.0, "states_at_fermi_level_per_eV_per_atom": 0.43, "unenhanced_sommerfeld_coefficient_mJ_per_K2_per_mol_of_atoms": 1.0, "density_g_per_cm3": 8.65, "volume_Å3_per_atom": 12.16, "magnetic_order": "antiferromagnetic", "kind_of_order_is_decided_in_this_method": false, "net_moment_μB_per_formula_unit": 0.0, "formation_energy_with_spin_orbit_eV_per_atom": -0.528, "band_gap_with_spin_orbit_eV": 0.0, "states_at_fermi_level_with_spin_orbit_per_eV_per_atom": 0.43, "dimensions_of_bonding": 3, "is_polar": false, "nearest_neighbours_Å": {"Co–Si": 2.26, "Pa–Si": 2.92}, "neighbours": {"Pa": "6 Si at 2.92 Å, 12 Co (6 at 2.92 and 6 at 3.28 Å) and 2 Pa at 3.63 Å", "Co1": "5 Si (1 at 2.26 and 4 at 2.35 Å), 6 Co (2 at 2.61 and 4 at 2.69 Å) and 2 Pa at 3.28 Å", "Co2": "4 Si (2 at 2.28 and 2 at 2.34 Å), 6 Co (2 at 2.57 and 4 at 2.69 Å) and 2 Pa at 2.92 Å", "Si1": "9 Co (3 at 2.26 and 6 at 2.34 Å) [tricapped trigonal prism]", "Si2": "6 Co (2 at 2.28 and 4 at 2.35 Å), 2 Si at 2.57 Å and 2 Pa at 2.92 Å"}, "lowest_mixture_of_other_formulas": [{"formula": "PaCo2Si2", "space_group": "I4/mmm", "share_of_atoms": 0.455, "formation_energy_eV_per_atom": -0.716, "structure_is_by_analogy": true}, {"formula": "Co3Si", "space_group": "Fm-3m", "share_of_atoms": 0.364, "formation_energy_eV_per_atom": -0.24, "structure_is_by_analogy": true}, {"formula": "CoSi", "space_group": "P2_13", "share_of_atoms": 0.182, "formation_energy_eV_per_atom": -0.479, "structure_is_from": "the Materials Project"}], "energy_above_that_mixture_meV_per_atom": -18}, "notes_on_the_results": {"notes": ["The formation energy is relative to tetragonal Pa, ferromagnetic fcc Co (lower in r²SCAN than its usual form) and diamond Si.", "The relaxed crystal is itself among the listed phases, one from Alexandria.", "The magnetic order is undecided, since the lowest states are too close to rank with confidence."]}, "run_times": {"relaxation_and_ground_state": ["The learned potential PET-OMat, first guess at the structure, which DFT may not use (11 atoms): 12 s on 4 vCPUs (AMD EPYC).", "r²SCAN single point, 3 runs (11 atoms): from 18 s (360 k-points, light settings) to 31 s (360 k-points, spin-polarised, light settings) on 4 vCPUs (Intel Xeon), summing to 73 s.", "r²SCAN single point, 13 runs (spin-polarised): from 20 s (11 atoms, 360 k-points, light settings) to 2.3 min (22 atoms, 448 k-points) on 16 vCPUs (Intel Xeon), summing to 8.7 min.", "r²SCAN relaxation, 2 runs (spin-polarised): 30 s (11 atoms, 360 k-points, 6 steps) and 96 s (22 atoms, 150 k-points, 5 steps) on 16 vCPUs (Intel Xeon).", "r²SCAN single point (11 atoms, 360 k-points, spin-polarised, light settings): 2.7 min on 4 vCPUs (Intel Xeon).", "r²SCAN single point, 2 runs (11 atoms, 360 k-points, spin-polarised, light settings): 76 s to 2.8 min each on 16 vCPUs (Intel Xeon).", "r²SCAN single point with band energies (22 atoms, 448 k-points, bands at 167 k-points, spin-polarised): 2.9 min on 16 vCPUs (Intel Xeon).", "r²SCAN single point with density of states (22 atoms, 72 k-points, 576-point k-mesh for the density of states, spin-polarised): 35 s on 16 vCPUs (AMD EPYC).", "r²SCAN+SOC single point with density of states (22 atoms, 72 k-points, 576-point k-mesh for the density of states): 2.2 min on 16 vCPUs (Intel Xeon).", "Together these used 5.8 vCPU-hours."]}}